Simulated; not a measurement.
{"formula": "TiRuRhAl", "space_group": "F-43m", "property": "phonon spectrum", "method": {"name": "harmonic phonons by finite displacements in r²SCAN", "program": "The DFT code for the forces and phonopy 4.13 for the interpolation, with our own scripts for the force constants and sums", "known_error": "In our tests on crystals that r²SCAN makes metals without moments, the entropy at 298 K was typically 2% from the measured one and at worst 13% too low (13 crystals), the highest optical frequency at Γ, without any longitudinal shift, typically 4% and at worst 14% (14), and the zone's boundary wasn't tested."}, "notes": ["The force constants are from frozen waves at 6 distinct wavevectors, on a superlattice that is at least 12 Å across.", "The electrons are smeared by 0.15 eV, which weakens any anomaly that comes from the Fermi surface.", "The sums over the modes are given whether or not the crystal survives to each temperature, and leave out anharmonicity, thermal expansion and the electrons' part.", "The k-points can move a metal's low modes far: in our tests a denser mesh raised one by half in one metal, and made a large imaginary one real in another.", "An instability that the Fermi surface causes between the calculated wavevectors could be missed, as could a weak one to a uniform strain.", "The Debye temperature is that of a Debye spectrum with the same mean frequency, and can lie far from the usual one, which rests on the sound waves.", "The dispersion's lines are in the reciprocal axes of the conventional cell, and run from Γ up to the wave that doubles the primitive cell. A point with * is interpolated, which is least sure for the lowest branches, and can make a real mode imaginary.", "The remaining notes are on the crystal's structure and ground state.", "In an intermetallic compound, boride, carbide or silicide of a transition metal, the gap in r²SCAN can be too wide as well as too narrow."], "caution": "Some of these results are doubtful; see the notes after them.", "structure": {"cell": {"a": 6.048}, "sites": [["Ti", "4a", 0, 0, 0], ["Ru", "4c", 0.25, 0.25, 0.25], ["Rh", "4d", 0.75, 0.75, 0.75], ["Al", "4b", 0.5, 0.5, 0.5]], "relaxed_in": "r²SCAN", "starting_structure": "a calculated one from the Alexandria database"}, "values": {"has_imaginary_modes": false, "highest_frequency_cm-1": 416, "optical_frequencies_at_gamma_cm-1": [239, 239, 239, 254, 254, 254, 324, 324, 324], "frequencies_at_zone_boundary_cm-1": {"L": [158, 158, 175, 175, 192, 227, 259, 259, 302, 320, 320, 329], "X": [159, 159, 178, 182, 182, 229, 231, 237, 237, 331, 331, 415]}, "dispersion_cm-1": {"(ζ, 0, 0)": {"ζ = 0": [0, 0, 0, 239, 239, 239, 254, 254, 254, 324, 324, 324], "ζ = 1/4*": [53, 53, 95, 230, 230, 234, 253, 253, 283, 325, 325, 332], "ζ = 1/2": [103, 103, 164, 209, 209, 217, 249, 249, 274, 329, 329, 388], "ζ = 3/4*": [142, 142, 190, 190, 190, 211, 242, 242, 245, 331, 331, 415], "ζ = 1": [159, 159, 178, 182, 182, 229, 231, 237, 237, 331, 331, 415]}, "(ζ, ζ, 0)": {"ζ = 0": [0, 0, 0, 239, 239, 239, 254, 254, 254, 324, 324, 324], "ζ = 1/4*": [74, 79, 123, 222, 223, 229, 252, 266, 290, 324, 326, 334], "ζ = 1/2": [130, 134, 191, 194, 204, 206, 246, 256, 288, 319, 340, 348], "ζ = 3/4*": [161, 167, 176, 177, 198, 207, 235, 242, 265, 323, 340, 385], "ζ = 1": [159, 159, 178, 182, 182, 229, 231, 237, 237, 331, 331, 415]}, "(ζ, ζ, ζ)": {"ζ = 0": [0, 0, 0, 239, 239, 239, 254, 254, 254, 324, 324, 324], "ζ = 1/8*": [51, 51, 78, 231, 234, 234, 258, 258, 272, 324, 324, 326], "ζ = 1/4*": [93, 93, 143, 219, 220, 220, 263, 263, 294, 324, 324, 332], "ζ = 3/8*": [130, 130, 184, 197, 197, 218, 261, 261, 301, 322, 322, 333], "ζ = 1/2": [158, 158, 175, 175, 192, 227, 259, 259, 302, 320, 320, 329]}}, "density_of_states": {"bin_width_cm-1": 25, "percent_of_modes": [0, 0, 1, 1, 3, 5, 9, 17, 12, 10, 12, 4, 7, 12, 4, 2, 1]}, "mean_frequency_cm-1": 237, "mean_frequency_by_element_cm-1": {"Ti": 260, "Ru": 195, "Rh": 184, "Al": 311}, "debye_temperature_of_the_mean_frequency_K": 456, "widest_gap_cm-1": 16, "branch_groups": [{"branches": 9, "range_cm-1": [0, 302], "kinetic_energy_percent": {"Rh": 32, "Ru": 32, "Ti": 28}}, {"branches": 3, "range_cm-1": [318, 416], "kinetic_energy_percent": {"Al": 75, "Ti": 17}}], "zero_point_energy_meV_per_atom": 44.2, "vibrational_free_energy_meV_per_atom": {"50 K": 44, "100 K": 43, "200 K": 32, "298 K": 11, "600 K": -94, "1000 K": -290}, "vibrational_entropy_J_per_K_mol_atoms": {"50 K": 0.8, "100 K": 5.2, "200 K": 16.0, "298 K": 24.3, "600 K": 40.7, "1000 K": 53.2}, "isochoric_heat_capacity_J_per_K_mol_atoms": {"50 K": 2.7, "100 K": 10.9, "200 K": 19.5, "298 K": 22.2, "600 K": 24.2, "1000 K": 24.7}, "isochoric_specific_heat_at_298_K_J_per_g_K": 0.319, "mean_on_site_force_constant_N_per_m": {"Ti": 200, "Ru": 241, "Rh": 220, "Al": 159}, "rms_displacement_along_one_axis_at_298_K_Å": {"Ti": 0.057, "Ru": 0.052, "Rh": 0.053, "Al": 0.064}, "rms_displacement_along_one_axis_at_0_K_Å": {"Ti": 0.038, "Ru": 0.03, "Rh": 0.031, "Al": 0.046}}, "ground_state": {"method": "r²SCAN", "program": "dft", "energy_above_hull_meV_per_atom": 0, "magnetic_order": "none"}, "notes_on_the_results": {"notes": ["The zone's boundary is listed only where a wave doubles the cell. The softest mode there has 60% of its kinetic energy on Rh, 20% on Ru and 19% on Ti, and moves the atoms mostly across the wavevector. Rh moves furthest.", "It's calculated as a metal, without LO–TO splitting, so if the real crystal has a gap, the top of each band of modes may be too low."]}, "run_times": {"this_property": ["r²SCAN single point (4 atoms, 3,456 k-points): 12 s on 4 vCPUs (AMD EPYC).", "r²SCAN single point, 18 runs: from 22 s (4 atoms, 3,456 k-points) to 1.8 min (16 atoms, 864 k-points) on 16 vCPUs (AMD EPYC), summing to 17 min.", "phonopy, phonon spectrum and thermal properties from given force constants (4 atoms): 2 s on 4 vCPUs (Intel Xeon).", "phonopy, phonon density of states from given force constants (4 atoms): 2 s on 4 vCPUs (Intel Xeon).", "phonopy, phonon dispersion from given force constants (4 atoms): 2 s on 4 vCPUs (Intel Xeon).", "Together these used 4.6 vCPU-hours."]}}